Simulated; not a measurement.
{"formula": "Mn2Cu5Au5", "space_group": "C2/m", "property": "Mössbauer parameters", "of": {"nucleus": "197Au"}, "method": {"name": "r²SCAN", "program": "dft", "known_error": "Those of linear gold(I) were 11 to 38% too small, and those of square-planar gold(III) up to 1.9 mm/s off, most of all where the measured one is near zero. These runs use the DFT code's usual PAW data, as the ground state did."}, "notes": ["The hyperfine field rests on the calculated magnetic order, leaves out its orbital and dipolar parts, which can be as large, and isn't given as a value. It has hardly been tested at this nucleus, and may be several times off.", "Spin–orbit coupling is left out, which can move the gradients at and beside Au. In our tests it moved some heavy elements' by next to nothing, and Bi's in Bi₂Se₃ by over half.", "The gradients are those of the magnetic state, whose order, uneven filling of the orbitals or slight distortion can give a site a gradient or an asymmetry that the structure's symmetry forbids.", "The line was fitted to shifts from −1.47 to +2.45 mm/s, so one outside that range may be further off.", "The remaining notes are on the crystal's structure and ground state.", "r²SCAN can give a metal moments that are too large, or that the real one lacks, and can choose the wrong order."], "structure": {"cell": {"a": 12.076, "b": 3.677, "c": 8.946, "beta": 117.52}, "sites": [["Mn", "4i", 0.0873, 0, 0.7516], ["Cu", "2a", 0, 0, 0], ["Cu", "4i", 0.1727, 0, 0.5064], ["Cu", "4i", 0.2545, 0, 0.2645], ["Au", "2d", 0, 0.5, 0.5], ["Au", "4i", 0.336, 0, 0.9928], ["Au", "4i", 0.41, 0, 0.7402]], "relaxed_in": "r²SCAN", "starting_structure": "a calculated one from the Alexandria database"}, "values": {"sites": {"Au1": {"isomer_shift_mm_per_s": null, "quadrupole_splitting_mm_per_s": 1.02, "Vzz_1e21_V_per_m2": 9.46, "asymmetry": 0.32, "Vzz_axis": "along b", "contact_hyperfine_field_T": null}, "Au2": {"isomer_shift_mm_per_s": null, "quadrupole_splitting_mm_per_s": -0.64, "Vzz_1e21_V_per_m2": -5.51, "asymmetry": 0.79, "Vzz_axis": "at 49° to its shortest bond (to Cu)", "contact_hyperfine_field_T": null}, "Au3": {"isomer_shift_mm_per_s": null, "quadrupole_splitting_mm_per_s": 0.96, "Vzz_1e21_V_per_m2": 8.9, "asymmetry": 0.36, "Vzz_axis": "along b", "contact_hyperfine_field_T": null}}}, "ground_state": {"method": "r²SCAN", "program": "dft", "energy_above_hull_meV_per_atom": 43, "magnetic_order": "antiferromagnetic"}, "notes_on_the_results": {"notes": ["The parameters are for atoms at rest. Velocities are for the γ ray of 77.3 keV. The splitting has the sign of eQVzz, for the ground level's tabulated quadrupole moment Q of +547 mb (Stone, IAEA, INDC(NDS)-0833, 2021). A site's number counts its element's sites in the structure's order.", "At Au1 the isomer shift comes out as +3.07 mm/s.", "At Au1 the calculation gives a contact hyperfine field of zero.", "At Au2 the isomer shift comes out as +2.30 mm/s.", "At Au2 the calculation gives a contact hyperfine field of size 51.9 T.", "At Au3 the isomer shift comes out as +2.15 mm/s.", "At Au3 the calculation gives a contact hyperfine field of size 48.6 T.", "By Löwdin's projections in the DFT code, Au1's d orbitals hold 9.70 electrons, and dxy + dx²−y² − (dxz + dyz)/2 − dz² is −0.01, with z along the axis of Vzz; Au2's d orbitals hold 9.72 electrons, and dxy + dx²−y² − (dxz + dyz)/2 − dz² is 0.00, with z along the axis of Vzz; Au3's d orbitals hold 9.74 electrons, and dxy + dx²−y² − (dxz + dyz)/2 − dz² is −0.01, with z along the axis of Vzz. These counts move charge from anions to cations, so they compare only between sites with like neighbours, and to about 0.03 electron. A positive imbalance makes Vzz more positive, but uneven p orbitals, which aren't counted, often outweigh it.", "The isomer shift is against a source in Pt, from the density at the nucleus by a straight line that is fitted to the measured shifts of 12 sites. It misses those by nearly a fifth of their range, so the shift isn't given as a value."]}, "run_times": {"this_property": ["r²SCAN single point with electric field gradients (24 atoms, 648 k-points, spin-polarised): 3.9 min on 60 vCPUs (Intel Xeon).", "r²SCAN single point with electric field gradients on a coarser k-mesh as a check (24 atoms, 300 k-points, spin-polarised): 3.2 min on 16 vCPUs (Intel Xeon).", "r²SCAN single point (24 atoms, 300 k-points, spin-polarised): 4.2 min on 16 vCPUs (Intel Xeon).", "Together these used 5.8 vCPU-hours."]}}